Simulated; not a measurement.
{"formula": "Cu2Ag5", "space_group": "C2/m", "property": "relaxed structure and formation energy", "method": {"name": "r²SCAN", "program": "dft", "known_error": "On alloys and other crystals with few anions or none in our tests, it missed measured formation enthalpies by 0.05 eV per atom and volumes by 1.5% on average. Its competing phases and elements may have used any of our builds. Put on one zero, their energies agreed within 0.13 meV per atom in nine of ten, but about one magnetic run in fifty ended in another state."}, "notes": ["A learned potential took the relaxation's first steps, and DFT finished it. No distortion of lower symmetry was looked for, except any that an order of spins or orbitals brings, so the crystal may be unstable against one.", "The hull is built from a list of measured and predicted phases of these elements, in the same method. Most of those were relaxed by a learned potential and then loosely by DFT, which in a few left the potential's cell as it was.", "In our tests the cohesive energies of 22 transition metals missed by 0.4 eV per atom on average, and a compound carries its elements' errors in proportion.", "The states at the Fermi level are averaged over about 0.1 eV.", "A label such as Ag1 counts that element's sites, in the structure's order.", "The formation energy is relative to fcc Cu and fcc Ag."], "values": {"formation_energy_eV_per_atom": 0.064, "energy_above_hull_meV_per_atom": 64, "cohesive_energy_eV_per_atom": 3.1, "band_gap_eV": 0.0, "states_at_fermi_level_per_eV_per_atom": 0.27, "unenhanced_sommerfeld_coefficient_mJ_per_K2_per_mol_of_atoms": 0.65, "density_g_per_cm3": 10.11, "volume_Å3_per_atom": 15.64, "magnetic_order": "none", "dimensions_of_bonding": 3, "is_polar": false, "nearest_neighbours_Å": {"Cu–Cu": 2.47, "Cu–Ag": 2.67, "Ag–Ag": 2.86}, "neighbours": {"Cu": "4 Cu (2 at 2.47 and 2 at 2.86 Å) and 7 Ag at 2.67 to 2.82 Å", "Ag1": "12 Ag at 2.86 to 2.95 Å [cuboctahedron]", "Ag2": "2 Cu at 2.68 Å and 10 Ag at 2.86 to 2.91 Å [cuboctahedron]", "Ag3": "5 Cu (2 at 2.67, 2 at 2.70 and 1 at 2.82 Å) and 8 Ag at 2.86 to 3.15 Å"}, "lowest_mixture_of_other_formulas": [{"formula": "Ag", "share_of_atoms": 0.714}, {"formula": "Cu", "share_of_atoms": 0.286}], "energy_above_that_mixture_meV_per_atom": 64}, "structure": {"cell": {"a": 9.535, "b": 2.858, "c": 8.038, "beta": 91.93}, "sites": [["Cu", "4i", 0.1637, 0, 0.5691], ["Ag", "2a", 0, 0, 0], ["Ag", "4i", 0.276, 0, 0.1555], ["Ag", "4i", 0.447, 0, 0.6836]], "relaxed_in": "r²SCAN", "before_relaxation": {"source": "a calculated one from the Open Quantum Materials Database", "space_group": "C2/m", "cell": {"a": 9.53, "b": 2.881, "c": 8.308, "beta": 93.37}, "sites": [["Cu", "4i", 0.1597, 0, 0.5683], ["Ag", "2a", 0, 0, 0], ["Ag", "4i", 0.2794, 0, 0.1547], ["Ag", "4i", 0.4422, 0, 0.6881]]}}, "notes_on_the_results": {"notes": ["Another structure of this formula, one from OQMD in space group I4/mmm, lies 18 meV per atom below the crystal. That structure has a formation energy of 0.046 eV per atom and 15.6 Å³ per atom, and is listed with 7 atoms in its primitive cell. On its own mesh of k-points, that structure's gap is zero in r²SCAN.", "No lower state came from starting with parallel spins."]}, "run_times": {"relaxation_and_ground_state": ["The learned potential PET-MAD, first guess at the structure, which DFT may not use (7 atoms): 12 s on 4 vCPUs (Intel Xeon).", "r²SCAN single point, 5 runs (7 atoms): from 10 s (96 k-points, spin-polarised) to 46 s (800 k-points) on 4 vCPUs, summing to 2.5 min.", "r²SCAN relaxation, 2 runs (7 atoms, 5 steps): 9 s (400 k-points) and 9 s (800 k-points) on 16 vCPUs (AMD EPYC).", "r²SCAN single point with band energies (7 atoms, 400 k-points, bands at 497 k-points): 9 s on 16 vCPUs (AMD EPYC).", "Together these used 18 vCPU-minutes."]}}